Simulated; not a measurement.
{"formula": "La2PtTe", "space_group": "R3m", "property": "orbital make-up of the electronic states", "method": {"name": "r²SCAN+rVV10, with Löwdin's projections of the states", "program": "our DFT code", "known_error": "In our tests on 61 crystals, our DFT code and VASP agreed within 0.05 eV on a centre and 1 point on a share nine times in ten, but another choice of orbitals often changes a share by 10 to 60% of itself, and typically moves a centre by 0.1 eV, or by 0.3 for an early metal's d and 0.7 for a metal's p."}, "notes": ["Our DFT code projects the states on free atoms' orbitals, made orthogonal by Löwdin's method, and our own script averages over energy, so counts and shares are approximate.", "A shell's centre is the mean energy of the middle 80% of its filled states, over all its element's atoms, and its marks are the means around their 10% and 90% points. Its count includes its share of the bonds, so a formally empty shell has one too.", "Energies are from the Fermi level, and states are counted down to −12 eV, or −17 for La 5d, Te 5s and Te 5p. A shell may have gaps between its marks, so its centre is a mean and needn't be a level. Weight in a distant band can pull a mark far out, and the centre too.", "Densities of states are of both spins, and are converged to about 5%, except beside narrow peaks and in dips. Those at the Fermi level are averaged over about 0.1 eV, so beside a steep edge they take in its tail.", "The rest of the states lies in shells that aren't named, such as most elements' outer s, or in no orbital, as between the atoms. Most metals' empty p shells aren't projected on, so their neighbours' counts and shares take in part of that weight.", "The d shell of La is wide enough to take in part of the neighbours' states, so its weight in the filled states and at the Fermi level can be too high.", "The f shell of La is empty in the free atom, so its count is mixed in from other states, and its weight in the filled states and at the Fermi level depends much on the projection.", "These states are calculated without spin–orbit coupling, which would split Pt 5d and Te 5p."], "caution": "The crystal's structure or ground state is in some doubt; see the notes after the results.", "structure": {"cell": {"a": 4.296, "c": 23.384}, "sites": [["La", "3a", 0, 0, 0], ["La", "3a", 0, 0, 0.193], ["Pt", "3a", 0, 0, 0.5961], ["Te", "3a", 0, 0, 0.7641]], "relaxed_in": "r²SCAN+rVV10", "starting_structure": "a calculated one from the Alexandria database"}, "values": {"filled_shells": {"La 5d": {"electrons_per_atom": 2.0, "centre_eV": -2.74, "lower_mark_eV": -5.3, "upper_mark_eV": -0.3}, "La 4f": {"electrons_per_atom": 0.2, "centre_eV": -2.65, "lower_mark_eV": -4.0, "upper_mark_eV": -0.3}, "Pt 5d": {"electrons_per_atom": 8.9, "centre_eV": -3.73, "lower_mark_eV": -4.2, "upper_mark_eV": -3.2}, "Te 5s": {"electrons_per_atom": 1.7, "centre_eV": -11.41, "lower_mark_eV": -11.6, "upper_mark_eV": -10.8}, "Te 5p": {"electrons_per_atom": 4.5, "centre_eV": -3.03, "lower_mark_eV": -4.3, "upper_mark_eV": -2.0}}, "states_at_the_fermi_level_per_eV_per_atom": 0.29, "mean_states_per_eV_per_atom_in_ranges_from_the_fermi_level": {"−1.5 to 0 eV": 0.33, "−0.3 to 0 eV": 0.51, "0 to 0.3 eV": 0.6, "0 to 1.5 eV": 0.99}, "shares_at_the_fermi_level_percent": {"La 5d": 63, "La 4f": 7, "Te 5p": 5, "Pt 5d": 4, "the rest": 21}, "states_at_the_fermi_level_per_eV_per_atom_of_its_element": {"La 5d": 0.37, "La 4f": 0.038, "Pt 5d": 0.042, "Te 5s": 0.002, "Te 5p": 0.059}}, "ground_state": {"method": "r²SCAN+rVV10", "program": "our DFT code", "energy_above_hull_meV_per_atom": 75, "magnetic_order": "none"}, "notes_on_the_results": {"notes": ["Within 1.5 eV of the Fermi level the density of states, per eV and atom and averaged over about 0.1 eV, is highest (1.78) at +1.25 eV. It stays above half of that from +1.12 to +1.38 eV. Within 1.5 eV of the Fermi level it is lowest (0.006) at the lower end of that range.", "The remaining notes are on the crystal's structure and ground state.", "Another structure of this formula, one from Alexandria in space group R-3m, lies 42 meV per atom below the crystal."]}, "run_times": {"this_property": ["Our DFT code, r²SCAN+rVV10 single point with density of states (4 atoms, 10×10×10 k-mesh, 18×18×18 k-mesh for the density of states): 33 s on 16 vCPUs (Intel Xeon)."]}}